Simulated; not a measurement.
{"formula": "Ba5In5O12", "space_group": "P-1", "property": "relaxed structure and formation energy", "method": {"name": "r²SCAN", "program": "dft", "known_error": "On oxides and halides in our tests, it missed measured formation enthalpies by 0.07 eV per atom and volumes by 1% on average. Its competing phases and elements may have used any of our builds. Put on one zero, their energies agreed within 0.13 meV per atom in nine of ten, but about one magnetic run in fifty ended in another state."}, "notes": ["The hull is built from a list of measured and predicted phases of these elements, in the same method. Most of those were relaxed by a learned potential and then loosely by DFT, which in a few left the potential's cell as it was.", "The states at the Fermi level are averaged over about 0.1 eV.", "A label such as Ba1 counts that element's sites, in the structure's order.", "The formation energy is relative to bcc Ba, tetragonal In and O₂ molecules.", "Our list of phases has no other structure of this formula, so none was compared.", "The relaxed crystal is itself among the listed phases, one from the Materials Project."], "values": {"formation_energy_eV_per_atom": -2.223, "energy_above_hull_meV_per_atom": 76, "cohesive_energy_eV_per_atom": 4.78, "band_gap_eV": 0.0, "states_at_fermi_level_per_eV_per_atom": 0.08, "unenhanced_sommerfeld_coefficient_mJ_per_K2_per_mol_of_atoms": 0.18, "density_g_per_cm3": 6.45, "volume_Å3_per_atom": 16.99, "magnetic_order": "none", "dimensions_of_bonding": 3, "is_polar": false, "nearest_neighbours_Å": {"In–O": 2.08, "Ba–O": 2.63}, "neighbours": {"Ba1": "8 O at 2.67 to 3.07 Å [distorted BaO₈ cube; 2 more O at 3.50 Å]", "Ba2": "9 O at 2.63 to 3.38 Å [1 more O at 3.59 Å]", "Ba3": "8 O at 2.63 to 3.00 Å [1 more O at 3.42 Å]", "In1": "4 O (2 at 2.12 and 2 at 2.16 Å) [InO₄ square]", "In2 and In3": "5 O at 2.08 to 2.24 Å [distorted InO₅ square pyramid]", "O1, O2, O4, O5 and O6": "2 In at 2.09 to 2.24 Å (166 to 180° apart) and 4 Ba at 2.76 to 3.14 Å", "O3": "2 In at 2.09 and 2.12 Å (145° apart) and 4 Ba (2 at 2.64 to 2.67 and 2 at 3.38 to 3.42 Å)", "O7": "2 In at 2.08 and 2.10 Å (139° apart) and 2 Ba at 2.63 Å"}, "shortest_distances_of_other_pairs_Å": {"Ba–In": 3.52, "In–In": 3.92}, "lowest_mixture_of_other_formulas": [{"formula": "Ba3In2O6", "space_group": "I4/mmm", "share_of_atoms": 0.652, "formation_energy_eV_per_atom": -2.413, "structure_is_from": "the Materials Project"}, {"formula": "BaIn2O4", "space_group": "P2_1/m", "share_of_atoms": 0.332, "formation_energy_eV_per_atom": -2.17, "structure_is_from": "OQMD"}, {"formula": "BaIn7", "space_group": "P4/mmm", "share_of_atoms": 0.016, "formation_energy_eV_per_atom": -0.326, "structure_is_by_analogy": true}], "energy_above_that_mixture_meV_per_atom": 76}, "structure": {"cell": {"a": 5.935, "b": 7.238, "c": 9.609, "alpha": 72, "beta": 72.67, "gamma": 88.44}, "sites": [["Ba", "1a", 0, 0, 0], ["Ba", "2i", 0.2008, 0.7876, 0.5995], ["Ba", "2i", 0.3901, 0.5988, 0.2009], ["In", "1c", 0, 0.5, 0], ["In", "2i", 0.1795, 0.2756, 0.6078], ["In", "2i", 0.4093, 0.0863, 0.2073], ["O", "1d", 0.5, 0, 0], ["O", "1g", 0, 0.5, 0.5], ["O", "2i", 0.0552, 0.9718, 0.2713], ["O", "2i", 0.1052, 0.4041, 0.7994], ["O", "2i", 0.3131, 0.2171, 0.3907], ["O", "2i", 0.3155, 0.6845, 0.9122], ["O", "2i", 0.4797, 0.1723, 0.6663]], "relaxed_in": "r²SCAN", "before_relaxation": {"source": "a calculated one from the Materials Project", "space_group": "P-1", "cell": {"a": 5.994, "b": 7.365, "c": 9.757, "alpha": 71.97, "beta": 72.93, "gamma": 88.61}, "sites": [["Ba", "1a", 0, 0, 0], ["Ba", "2i", 0.2007, 0.7763, 0.6042], ["Ba", "2i", 0.3919, 0.599, 0.1997], ["In", "1c", 0, 0.5, 0], ["In", "2i", 0.1796, 0.2705, 0.6073], ["In", "2i", 0.4084, 0.0841, 0.2094], ["O", "1d", 0.5, 0, 0], ["O", "1g", 0, 0.5, 0.5], ["O", "2i", 0.0468, 0.983, 0.2693], ["O", "2i", 0.1108, 0.3989, 0.8009], ["O", "2i", 0.3182, 0.2259, 0.3859], ["O", "2i", 0.3175, 0.6834, 0.9144], ["O", "2i", 0.4895, 0.1767, 0.6611]]}}, "notes_on_the_results": {"notes": ["DFT reaches this structure both by itself and after a learned potential has taken the relaxation's first steps. No distortion of lower symmetry was looked for, except any that an order of spins or orbitals brings, so the crystal may be unstable against one.", "Through its 8 O, Ba1 shares faces with 2 Ba, edges with 4 Ba and 8 In, and corners with 8 Ba. Through its 9 O, Ba2 shares faces with 3 Ba and 2 In, edges with 3 Ba and 6 In, and corners with 7 Ba. Through its 8 O, Ba3 shares faces with 3 Ba, edges with 3 Ba and 8 In, and corners with 7 Ba. Through its 4 O, In1 shares edges with 8 Ba, and corners with 4 In (In–O–In 167 to 173°). Through their 5 O, In2 and In3 each share a face with 1 Ba, edges with 7 Ba, and corners with 5 In (In–O–In 139 to 180°).", "No moments survive from a start with parallel spins.", "Its Fermi level lies about 1.4 eV above a gap of about 0.8 eV, with 1 electron between them for every 22 atoms."]}, "run_times": {"relaxation_and_ground_state": ["The learned potential PET-MAD, first guess at the structure, which DFT may not use (22 atoms): 12 s on 4 vCPUs (AMD EPYC).", "r²SCAN single point, 5 runs (22 atoms): from 7 s (60 k-points, light settings) to 36 s (280 k-points) on 16 vCPUs (AMD EPYC), summing to 93 s.", "r²SCAN relaxation, 2 runs (22 atoms, 5 steps): 18 s (48 k-points) and 30 s (120 k-points) on 16 vCPUs (AMD EPYC).", "r²SCAN single point with band energies (22 atoms, 140 k-points, bands at 346 k-points): 33 s on 16 vCPUs (AMD EPYC).", "Together these used 47 vCPU-minutes."]}}